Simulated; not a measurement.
{"material": "amorphous SiO₂/largely crystalline HfO₂ with an oxide layer of 75% Be and 25% In", "family": "dipole layers between amorphous silica and largely crystalline hafnia", "design": {"dopant": "In", "codopant": "Be", "share": 75}, "added_cations_1e14_per_cm2": {"Be": 5.44, "In": 1.81}, "method": "Learned potentials made this structure. NEP89 quenched the two films, and PET-MAD relaxed them, and then, with every mass set to 25 u, melted the middle of the stack at 5000 K, held it at 3200 K for 4.5 ps, cooled it to 1400 K in 9 ps and then to 100 K, and relaxed it. r²SCAN at 500 eV (PAW, Γ point, dipole correction) then relaxed it for up to 12 steps, towards 0.12 eV/Å. Atoms tagged 0 stayed where the potentials put them, and those tagged 2 moved as one body. The undoped stacks' and crystalline oxides' values were calculated beforehand in the DFT code, with the same PAW files. A threshold shift is the vacuum step of a blank, which is the same stack with a layer of HfO₂, less this stack's.", "check_against_measurements": "This method missed its check: for six elements, differences between mean shifts were 0.32 V off, where 0.25 was allowed and predicting no change gives 0.44. That supports a large change's direction, and not its size. The other quantities are unchecked. No measured shift was compared for Be. No measured shift was compared for In.", "limits": "There is no silicon channel, gate metal or fixed charge, and the layer was put at the interface by hand. The potentials have no explicit long-range electrostatics. PET-MAD's energies favour large dipoles more than r²SCAN's do, so it probably exaggerates differences between layers. The slab's free faces can set its gap. The melt's height is fixed by an assumed volume for each oxide, which the added thickness mostly repeats.", "note": "This is one small glass. Its step scatters from glass to glass by 0.6 to 1.2 V, depending on the layer, so only the mean of many is a prediction. A state's shares are as the DFT code divides it among the atoms, and another division would give other shares.", "zero_of_the_shifts": "The blank only adds HfO₂ to HfO₂, which should shift nothing, yet its vacuum step lies 0.26 ± 0.05 V from that of the stack with no layer, for an unknown cause. So the zero of these shifts is unsure by about that much, and those from the blank were mostly more negative than the measured ones.", "threshold_shift_of_all_cells_V": {"mean": 0.143, "standard_error": 0.076, "cells": 128, "mean_from_the_stack_with_no_layer": 0.407}, "r2SCAN": {"vacuum_step_hafnia_less_silica_eV": -1.077, "slab_gap_eV": 3.596, "highest_filled_state_shares": {"O": 0.92, "Si": 0.01, "Hf": 0.01, "In": 0.0, "Be": 0.07}, "lowest_empty_state_shares": {"O": 0.48, "Si": 0.03, "Hf": 0.33, "In": 0.13, "Be": 0.03}, "threshold_shift_V": -0.318, "largest_force_left_eV_per_angstrom": 0.038, "dopants": {"Be": {"effective_coordination_number": 2.92, "oxygen_bond_angstrom": 1.549, "share_of_its_oxygens_on_Si": 0.41, "share_of_its_oxygens_on_Hf": 0.76}, "In": {"effective_coordination_number": 4.46, "oxygen_bond_angstrom": 2.109, "share_of_its_oxygens_on_Si": 0.71, "share_of_its_oxygens_on_Hf": 0.29}}, "Si_O_Si_bridges": 39, "oxygens_on_one_Si": 18, "O_O_bonds": 0}, "structure_from_the_learned_potentials": {"cell_angstrom": [10.5, 10.5, 28.0], "elements": "O O Si O Si O O O O O Si Si O O O O O O O Si O O Si O O O O O Si O O O O Si O Si O Si O O Si O O O Si O O O Si O Si Si Si Si Si O O O O O O O O O Si Si Si Si O Si O Si O O O Hf O O O O O O O Hf Hf O O O O O Hf Hf O O O O O O Hf Hf O O Hf O Hf O O Hf Hf O Hf Hf O O Hf O Hf O O Hf O O O O O O Hf O Hf O O Hf O O O Hf O Hf Hf O O Hf Hf O O O In In O O O O Be Be Be O Be O Be O Be", "tags": "11101100100001111100010011001010101110101001101101000000001100000111111121221212111222211121221111211111122112211222122221212222112211121122211211111111111111111", "positions_angstrom": [[1.74, 6.773, 14.406], [10.286, 4.725, 9.654], [2.397, 0.479, 9.445], [2.556, 7.418, 8.729], [0.424, 3.169, 14.103], [7.548, 1.579, 13.661], [2.048, 0.667, 7.902], [3.734, 3.728, 5.968], [1.548, 9.623, 9.86], [0.396, 8.59, 7.684], [4.088, 7.032, 8.378], [5.14, 9.681, 6.849], [4.251, 5.845, 7.291], [0.343, 8.434, 18.08], [3.932, 3.369, 12.469], [7.566, 3.889, 12.395], [0.169, 7.366, 9.962], [0.749, 5.844, 12.002], [7.866, 5.01, 7.579], [4.957, 4.532, 6.653], [5.914, 10.472, 8.051], [8.307, 10.435, 9.215], [1.022, 4.642, 8.542], [4.654, 8.32, 7.589], [6.689, 3.764, 14.805], [6.122, 9.33, 10.224], [7.579, 8.41, 7.88], [7.849, 2.363, 8.319], [7.865, 3.144, 13.771], [9.134, 9.117, 5.807], [9.339, 3.541, 14.304], [1.551, 3.405, 7.63], [7.071, 4.354, 9.917], [1.189, 8.236, 9.032], [7.842, 8.305, 17.61], [10.216, 5.996, 10.702], [4.858, 8.134, 12.305], [7.139, 3.821, 8.399], [3.348, 6.008, 12.173], [9.204, 5.132, 5.436], [1.943, 6.732, 12.742], [6.347, 9.361, 5.774], [3.873, 10.435, 6.176], [2.271, 4.788, 9.595], [6.728, 7.166, 17.937], [7.524, 7.031, 5.693], [6.03, 5.837, 11.858], [1.799, 1.67, 10.372], [2.306, 0.413, 6.318], [3.977, 0.341, 9.656], [7.704, 5.474, 6.031], [7.001, 9.549, 8.874], [0.225, 5.644, 5.824], [2.143, 3.384, 6.088], [7.676, 8.526, 6.254], [5.615, 3.677, 7.87], [6.231, 4.824, 5.624], [2.024, 1.841, 5.585], [4.715, 6.766, 9.862], [9.13, 1.874, 10.711], [0.423, 7.21, 5.368], [0.58, 5.734, 7.418], [1.295, 9.807, 5.652], [1.266, 4.502, 5.259], [0.193, 8.676, 6.093], [4.71, 6.731, 11.503], [7.355, 5.062, 11.315], [7.974, 1.454, 9.708], [8.678, 6.021, 11.238], [8.114, 0.027, 13.735], [6.457, 1.42, 10.374], [5.332, 0.257, 10.602], [9.197, 6.841, 20.906], [0.596, 1.81, 15.045], [7.448, 9.593, 22.68], [5.7, 8.304, 22.3], [4.098, 0.696, 19.13], [2.202, 4.321, 20.716], [6.266, 6.02, 16.763], [3.952, 1.911, 22.738], [8.21, 10.133, 15.306], [3.907, 9.786, 14.705], [4.017, 2.088, 15.203], [9.204, 3.062, 22.304], [0.449, 0.477, 21.206], [5.706, 4.312, 20.719], [0.453, 1.911, 22.733], [7.19, 9.514, 12.957], [5.079, 3.127, 17.377], [0.578, 2.638, 18.716], [9.198, 8.305, 22.298], [1.08, 1.305, 16.922], [3.945, 9.595, 22.674], [7.449, 7.153, 22.726], [9.75, 0.795, 17.679], [5.804, 10.473, 17.322], [3.662, 5.37, 18.851], [2.064, 5.613, 16.811], [7.449, 5.722, 21.2], [4.638, 3.652, 14.175], [3.017, 8.081, 17.033], [0.723, 2.921, 12.53], [7.952, 10.383, 17.161], [2.924, 0.365, 16.83], [1.082, 8.091, 16.266], [3.947, 7.155, 22.726], [3.95, 4.35, 22.672], [1.857, 4.31, 18.561], [4.159, 9.623, 17.916], [0.445, 9.596, 22.67], [3.948, 5.724, 21.2], [3.946, 6.284, 17.146], [7.587, 6.216, 18.922], [7.454, 1.909, 22.741], [3.95, 0.477, 21.212], [0.451, 4.352, 22.667], [5.852, 1.728, 18.658], [5.703, 9.563, 20.721], [2.2, 6.843, 20.902], [5.704, 3.059, 22.306], [2.202, 1.591, 20.918], [7.467, 1.929, 16.952], [5.699, 6.837, 20.91], [9.008, 4.054, 17.423], [2.197, 9.567, 20.716], [9.202, 4.316, 20.716], [2.202, 3.063, 22.302], [5.703, 1.588, 20.925], [3.344, 9.668, 12.882], [5.236, 7.77, 18.175], [9.2, 1.592, 20.92], [7.451, 0.474, 21.213], [2.415, 2.914, 17.151], [0.738, 9.901, 15.607], [7.118, 3.327, 18.975], [2.198, 8.307, 22.295], [4.679, 0.359, 12.054], [7.115, 3.936, 17.013], [0.449, 5.726, 21.194], [7.454, 4.349, 22.674], [9.194, 9.566, 20.72], [9.024, 2.504, 18.749], [9.618, 6.923, 18.216], [0.45, 7.156, 22.722], [7.584, 0.744, 19.146], [2.039, 8.237, 12.279], [0.215, 1.02, 11.648], [2.316, 3.626, 11.263], [10.096, 6.722, 16.357], [4.432, 5.38, 15.245], [1.515, 4.193, 14.616], [9.701, 0.127, 13.293], [3.656, 0.557, 15.412], [3.818, 2.622, 16.678], [0.56, 0.21, 14.226], [6.235, 7.43, 14.446], [5.812, 6.29, 15.162], [0.422, 5.625, 19.052], [6.216, 8.374, 13.284], [1.687, 0.304, 13.086], [1.631, 5.487, 15.308]]}, "structure_after_r2SCAN": {"cell_angstrom": [10.5, 10.5, 28.0], "elements": "O O Si O Si O O O O O Si Si O O O O O O O Si O O Si O O O O O Si O O O O Si O Si O Si O O Si O O O Si O O O Si O Si Si Si Si Si O O O O O O O O O Si Si Si Si O Si O Si O O O Hf O O O O O O O Hf Hf O O O O O Hf Hf O O O O O O Hf Hf O O Hf O Hf O O Hf Hf O Hf Hf O O Hf O Hf O O Hf O O O O O O Hf O Hf O O Hf O O O Hf O Hf Hf O O Hf Hf O O O In In O O O O Be Be Be O Be O Be O Be", "tags": "11101100100001111100010011001010101110101001101101000000001100000111111121221212111222211121221111211111122112211222122221212222112211121122211211111111111111111", "positions_angstrom": [[1.8, 6.639, 14.346], [10.28, 4.704, 9.638], [2.426, 0.461, 9.433], [2.556, 7.418, 8.729], [0.483, 3.037, 14.024], [7.695, 1.436, 13.495], [2.048, 0.667, 7.902], [3.734, 3.728, 5.968], [1.54, 9.625, 9.862], [0.396, 8.59, 7.684], [4.088, 7.032, 8.378], [5.14, 9.681, 6.849], [4.251, 5.845, 7.291], [0.435, 8.25, 17.982], [4.006, 3.292, 12.366], [7.632, 3.821, 12.353], [0.179, 7.347, 9.958], [0.761, 5.78, 11.972], [7.866, 5.01, 7.579], [4.957, 4.532, 6.653], [5.914, 10.472, 8.051], [8.311, 10.43, 9.202], [1.022, 4.642, 8.542], [4.654, 8.32, 7.589], [6.766, 3.553, 14.73], [6.138, 9.311, 10.22], [7.579, 8.41, 7.88], [7.849, 2.363, 8.319], [7.952, 3.003, 13.682], [9.134, 9.117, 5.807], [9.406, 3.424, 14.243], [1.551, 3.405, 7.63], [7.086, 4.337, 9.912], [1.189, 8.236, 9.032], [7.924, 8.092, 17.491], [10.223, 5.971, 10.688], [4.889, 8.041, 12.285], [7.139, 3.821, 8.399], [3.363, 5.922, 12.104], [9.204, 5.132, 5.436], [1.973, 6.65, 12.688], [6.347, 9.361, 5.774], [3.873, 10.435, 6.176], [2.272, 4.8, 9.583], [6.815, 6.948, 17.807], [7.524, 7.031, 5.693], [6.042, 5.751, 11.843], [1.849, 1.67, 10.329], [2.306, 0.413, 6.318], [3.992, 0.268, 9.674], [7.704, 5.474, 6.031], [7.001, 9.549, 8.874], [0.225, 5.644, 5.824], [2.143, 3.384, 6.088], [7.676, 8.526, 6.254], [5.615, 3.677, 7.87], [6.231, 4.824, 5.624], [2.024, 1.841, 5.585], [4.74, 6.736, 9.841], [9.173, 1.856, 10.679], [0.423, 7.21, 5.368], [0.58, 5.734, 7.418], [1.295, 9.807, 5.652], [1.266, 4.502, 5.259], [0.193, 8.676, 6.093], [4.733, 6.648, 11.474], [7.391, 5.018, 11.314], [7.996, 1.451, 9.695], [8.69, 6.001, 11.238], [8.204, -0.135, 13.602], [6.478, 1.407, 10.367], [5.364, 0.238, 10.604], [9.282, 6.531, 20.759], [0.634, 1.661, 14.938], [7.533, 9.284, 22.532], [5.785, 7.995, 22.153], [4.2, 0.408, 18.986], [2.287, 4.011, 20.569], [6.359, 5.802, 16.64], [4.036, 1.601, 22.591], [8.31, 9.976, 15.168], [3.994, 9.616, 14.633], [4.081, 1.912, 15.081], [9.289, 2.752, 22.157], [0.534, 0.167, 21.058], [5.79, 4.003, 20.572], [0.538, 1.601, 22.586], [7.236, 9.365, 12.862], [5.158, 2.905, 17.266], [0.679, 2.41, 18.593], [9.283, 7.996, 22.151], [1.147, 1.131, 16.8], [4.03, 9.285, 22.527], [7.534, 6.844, 22.579], [9.838, 0.574, 17.566], [5.896, 10.253, 17.144], [3.758, 5.134, 18.729], [2.159, 5.408, 16.703], [7.534, 5.412, 21.053], [4.728, 3.478, 14.073], [3.09, 7.863, 16.889], [0.754, 2.825, 12.446], [8.04, 10.177, 17.025], [2.98, 0.189, 16.709], [1.151, 7.927, 16.152], [4.032, 6.846, 22.579], [4.034, 4.041, 22.525], [1.941, 4.096, 18.424], [4.252, 9.404, 17.705], [0.53, 9.286, 22.523], [4.033, 5.414, 21.053], [4.034, 6.072, 17.038], [7.669, 5.978, 18.779], [7.538, 1.599, 22.594], [4.035, 0.167, 21.065], [0.536, 4.042, 22.52], [5.94, 1.486, 18.521], [5.788, 9.254, 20.574], [2.285, 6.534, 20.755], [5.789, 2.749, 22.159], [2.287, 1.281, 20.771], [7.535, 1.705, 16.841], [5.784, 6.528, 20.762], [9.117, 3.791, 17.297], [2.282, 9.257, 20.569], [9.287, 4.006, 20.569], [2.287, 2.753, 22.155], [5.788, 1.278, 20.778], [3.402, 9.578, 12.818], [5.322, 7.558, 18.037], [9.285, 1.282, 20.773], [7.536, 0.164, 21.066], [2.486, 2.732, 17.003], [0.803, 9.726, 15.469], [7.221, 3.078, 18.863], [2.283, 7.998, 22.148], [4.742, 0.322, 12.067], [7.22, 3.719, 16.922], [0.534, 5.416, 21.047], [7.539, 4.04, 22.527], [9.278, 9.257, 20.572], [9.124, 2.266, 18.651], [9.705, 6.741, 18.118], [0.535, 6.846, 22.575], [7.656, 0.482, 19.007], [2.071, 8.155, 12.234], [0.266, 0.934, 11.557], [2.349, 3.599, 11.223], [10.177, 6.542, 16.263], [4.516, 5.204, 15.119], [1.6, 4.043, 14.512], [9.787, -0.08, 13.145], [3.71, 0.402, 15.312], [3.894, 2.448, 16.553], [0.617, 0.048, 14.107], [6.331, 7.267, 14.381], [5.904, 6.104, 15.065], [0.495, 5.394, 18.913], [6.264, 8.241, 13.248], [1.765, 0.226, 13.009], [1.72, 5.328, 15.214]]}, "run_times": ["melt and quench of 2 cells with the learned potential PET-MAD, 64 runs (161 atoms): 4,097 to 6,039 s each on 4 vCPUs (AMD EPYC).", "r²SCAN relaxation, 128 runs (161 atoms): 120 to 942 s each on 16 vCPUs (AMD EPYC, Intel Xeon).", "HSE06 single point, 4 runs (161 atoms): 430 to 622 s each on 16 vCPUs (AMD EPYC)."]}